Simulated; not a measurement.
{"formula": "K2CdP2O7", "space_group": "C2/c", "property": "lattice thermal conductivity", "of": {"temperature_K": 600}, "method": {"name": "the phonons' Boltzmann equation with three-phonon, four-phonon and isotope scattering, and wave-like tunnelling between branches, on forces from r²SCAN", "program": "The DFT code, phono3py 4.13 and FourPhonon 1.3, with our own scripts for the force constants", "known_error": "In our tests near 300 K, some in PBEsol, crystals that were too anharmonic for this method or had imaginary modes came out at 0.3 to 4 times the measured value."}, "notes": ["An element's sites are numbered in the order in which the structure lists them.", "Wavevectors q are in the reciprocal axes of the conventional cell.", "The remaining notes are on the crystal's structure and ground state.", "The gap in r²SCAN is typically 20 to 30% too narrow, by our tests."], "caution": "Some of these results are doubtful; see the notes after them.", "values": {"conductivity_W_per_m_K": null}, "structure": {"cell": {"a": 9.766, "b": 5.56, "c": 12.806, "beta": 106.88}, "sites": [["K", "8f", 0.1497, 0.2073, 0.668], ["Cd", "4c", 0.25, 0.25, 0], ["P", "8f", 0.027, 0.2828, 0.3699], ["O", "4e", 0, 0.1554, 0.25], ["O", "8f", 0.1048, 0.4818, 0.8654], ["O", "8f", 0.1123, 0.0957, 0.4467], ["O", "8f", 0.1241, 0.3219, 0.1215]], "relaxed_in": "r²SCAN", "starting_structure": "a measured one from the Crystallography Open Database"}, "ground_state": {"method": "r²SCAN", "program": "dft", "energy_above_hull_meV_per_atom": 0, "magnetic_order": "none"}, "notes_on_the_results": {"notes": ["The conductivity isn't settled, since the calculation gives its phonons a mean width of 10.7% of their frequencies, which is too wide for the method, whose limit is 8%. That width may be the method's error, since the crystal has stiff bonds, with phonons up to 1226 cm⁻¹, and where such bonds swing, as in a molecular ion, this method can overstate four-phonon scattering. Without four-phonon scattering, whose calculated rates are unsure once they are so high, the mean width would be 4.9%. The fitted force constants give no imaginary phonon.", "The solution itself came to 0.87 W/(m K), as a mean over directions. That and the figures below may be far off, and count as no values. In our tests, crystals that were too anharmonic mostly came out at 0.4 to 0.9 times their measured conductivities, but CuI at 4 times. The force constants were fitted to the forces in 70 randomly displaced supercells, with Born charges found by perturbation theory with r²SCAN.", "By direction, the solution came to 0.87 W/(m K) along a, 0.82 along b and 0.97 along c, and its principal values are 0.82, 0.82 and 0.99. The lowest lies along b.", "The heat capacity is 2.64 MJ/(m³ K). In displacements as large as classical thermal motion's, the cubic forces are 21% of the harmonic ones. The strongest bonds set that figure, which says little of a loosely held atom. Over all the modes, most of which carry little heat, the phonons' widths are on average 10.7% of their frequencies, and would be 4.9% without four-phonon scattering. Four-phonon collisions make 43% of the scattering of those that carry the heat.", "Half of the heat is carried by phonons below 64 cm⁻¹, and nine tenths below 543, in a spectrum that reaches 1226 and whose widest gap runs from 719 to 857. Half is carried by free paths of over 1.5 nm, in modes that hold 1.4% of the heat capacity. Half is carried by phonons that are faster than 2.3 km/s, and half by those that live longer than 0.73 ps. These medians follow whichever modes still carry the heat, so more scattering can raise them.", "By frequency, in steps of 100 cm⁻¹ from zero, the shares of the heat are 65, 13, 3, 1, 1, 10, 0, 0, 2 and 2%, with 4% above 1000. By branch, counted from the lowest at each wavevector, the first 6 carry 12, 23, 12, 5, 9 and 1%, and the other 66 together 39%.", "These are the 8 modes with the largest shares of the heat on this mesh of 270 wavevectors, each with its number of equivalent wavevectors, its frequency, speed and lifetime, and their joint share: branch 3 at q = (1/5, 0, 0), ×2, 38 cm⁻¹, 5.3 km/s, 3.9 ps, 4.7%; branch 2 at q = (1/5, 1/9, 0), ×4, 29 cm⁻¹, 2.9 km/s, 5.2 ps, 3.3%; branch 3 at q = (0, 1/9, 0), ×2, 36 cm⁻¹, 5.2 km/s, 2.1 ps, 2.3%; branch 2 at q = (0, 1/9, 1/3), ×4, 36 cm⁻¹, 3.1 km/s, 2.6 ps, 2.2%; branch 5 at q = (0, 0, 1/3), ×2, 47 cm⁻¹, 4.4 km/s, 1.9 ps, 2.1%; branch 2 at q = (0, 1/9, 0), ×2, 18 cm⁻¹, 2.6 km/s, 7.1 ps, 1.9%; branch 2 at q = (1/5, 1/9, −1/3), ×4, 36 cm⁻¹, 2.9 km/s, 2.4 ps, 1.8%; branch 2 at q = (1/5, 0, 0), ×2, 20 cm⁻¹, 3.3 km/s, 3.8 ps, 1.8%. The modes nearest Γ also stand for the longer waves that the mesh misses, so their shares, and those of the lowest frequencies, depend on the mesh. The four-phonon rates are sampled at random, so the lifetime and share of a mode that is scattered mostly that way can be far off.", "It would be 44% higher without four-phonon scattering, the same with one isotope of each element, and the same by relaxation times. Tunnelling between modes gives 60% of it, or 0.52 W/(m K), which is left out of the shares of the heat above. Our own correction for the longest sound waves, which phono3py's mesh samples poorly, gives 5% of the conductivity. In grains of 100 nm, whose walls scatter every phonon, it is 0.86 W/(m K), or 99% as much. That includes 0.52 W/(m K) of tunnelling, which was calculated again with the walls' scattering added to the modes' widths. Of the heat in those grains, tunnelling aside, half is carried below 68 cm⁻¹ and nine tenths below 545, and the lowest three branches carry 45%. With tunnelling, the conductivity within such a grain is 0.85 W/(m K) along a, 0.80 along b and 0.96 along c. Tunnelling isn't calculated again for the mean values without four-phonon scattering and with one isotope of each element, but is held at 0.52 W/(m K).", "By the fitted force constants, the lowest optical mode at Γ is 54 cm⁻¹, moving the atoms mostly along b, with 44% of its kinetic energy on Cd, 34% on O (19% on O3), 11% on K and 11% on P; and the lowest mode of the waves that double the cell, at q = (0, 0, 1/2), is 33 cm⁻¹, with 35% of its kinetic energy on Cd, 30% on O (11% on O3), 22% on K and 14% on P. Under 40 cm⁻¹ the fit can be off by tens of cm⁻¹, and can hide a weak instability. A mode can be low because its atoms are heavy, so these shares needn't show which atom is held most loosely.", "At 600 K its phonons are strongly damped. Heat then also shifts their frequencies, which is left out, and can change the value by a third or more. The widths and the four-phonon share may be too high, and the conductivity too low, since the crystal has stiff bonds, with phonons up to 1226 cm⁻¹, and where such bonds swing, as in a molecular ion, this method can overstate four-phonon scattering.", "A separate calculation of its harmonic spectrum, by frozen waves, found no imaginary mode at its own wavevectors."]}, "run_times": {"this_property": ["Drawing of randomly displaced supercells: 2 s on 4 vCPUs (AMD EPYC).", "r²SCAN single point, 70 runs: from 6 s (72 atoms, 4 k-points) to 29 s (120 atoms, 3 k-points) on 16 vCPUs (AMD EPYC), summing to 16 min.", "r²SCAN single point, 4 runs (72 atoms, 3 k-points): 18 to 19 s each on 4 vCPUs (AMD EPYC), summing to 73 s.", "r²SCAN DFPT permittivity and Born charges with their ground state (24 atoms, 32 k-points, further k-points of its own for the field's response): 24 s on 16 vCPUs (AMD EPYC).", "phono3py and FourPhonon, phonon Boltzmann transport with three-phonon scattering and randomly sampled four-phonon processes, after a fit of force constants to given forces (24 atoms, 270 three-phonon q-points): 7.1 min on 16 vCPUs (AMD EPYC).", "Together these used 6.3 vCPU-hours."]}}